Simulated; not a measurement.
{"formula": "SrRuO4Cl", "space_group": "P-1", "property": "electric field gradients and quadrupole couplings", "method": {"name": "r²SCAN", "program": "dft", "known_error": "In our tests on 74 crystals, none a known magnet or with a U, 83 quadrupole couplings lay typically 10% from the measured ones, but small ones can be far off, and in four salts with nearly degenerate d orbitals Fe's Mössbauer splittings were mostly 1.6 to 3 times too large."}, "notes": ["The gradients are for atoms at rest. Vzz is the tensor's principal value of largest size. A coupling is the size of eQVzz/h, for the isotope's tabulated quadrupole moment Q (Stone, IAEA, INDC(NDS)-0833, 2021). A site's number counts its element's sites in the structure's order.", "The gradients are those of the magnetic state, whose order, uneven filling of the orbitals or slight distortion can give a site a gradient or an asymmetry that the structure's symmetry forbids. Where it makes a site's atoms differ, the largest is given. An NQR line leaves out the hyperfine field of that order, which would split it.", "The remaining notes are on the crystal's structure and ground state.", "r²SCAN can choose the wrong magnetic order, or give one to a crystal that really has none."], "caution": "Some of these results are doubtful; see the notes after them.", "values": {"sites": {"Sr": {"Vzz_1e21_V_per_m2": -2.2, "asymmetry": 0.55, "isotope": "87Sr", "quadrupole_coupling_size_MHz": 16.2, "highest_NQR_line_MHz": 2.64}, "Ru": {"Vzz_1e21_V_per_m2": -12.0, "asymmetry": 0.36, "isotope": "101Ru", "quadrupole_coupling_size_MHz": 134, "highest_NQR_line_MHz": 39.2}, "Cl": {"Vzz_1e21_V_per_m2": -2.34, "asymmetry": 0.79, "Vzz_axis": "at 61° to its shortest bond (to Sr)", "isotope": "35Cl", "quadrupole_coupling_size_MHz": 4.63, "highest_NQR_line_MHz": 2.54}, "O1": {"Vzz_1e21_V_per_m2": 9.07, "asymmetry": 0.77, "isotope": "17O", "quadrupole_coupling_size_MHz": 5.61, "highest_NQR_line_MHz": 1.54}, "O2": {"Vzz_1e21_V_per_m2": -7.09, "asymmetry": 0.73, "isotope": "17O", "quadrupole_coupling_size_MHz": 4.39, "highest_NQR_line_MHz": 1.21}, "O3": {"Vzz_1e21_V_per_m2": -6.62, "asymmetry": 0.84, "isotope": "17O", "quadrupole_coupling_size_MHz": 4.1, "highest_NQR_line_MHz": 1.11}, "O4": {"Vzz_1e21_V_per_m2": 8.63, "asymmetry": 0.76, "isotope": "17O", "quadrupole_coupling_size_MHz": 5.34, "highest_NQR_line_MHz": 1.47}}}, "structure": {"cell": {"a": 5.487, "b": 7.207, "c": 7.255, "alpha": 77.62, "beta": 72.03, "gamma": 82.16}, "sites": [["Sr", "2i", 0.2273, 0.381, 0.2222], ["Ru", "2i", 0.4096, 0.796, 0.3322], ["Cl", "2i", 0.1892, 0.7184, 0.9048], ["O", "2i", 0.1608, 0.6471, 0.461], ["O", "2i", 0.2793, 0.0135, 0.2471], ["O", "2i", 0.3864, 0.217, 0.5281], ["O", "2i", 0.4353, 0.3224, 0.8611]], "relaxed_in": "r²SCAN", "starting_structure": "a calculated one from the Alexandria database"}, "ground_state": {"method": "r²SCAN", "program": "dft", "energy_above_hull_meV_per_atom": 84, "magnetic_order": "ferromagnetic", "kind_of_order_is_decided_in_this_method": false}, "notes_on_the_results": {"notes": ["By Löwdin's projections, Cl's p orbital along the axis of Vzz holds 1.87 electrons, and the two across it 1.82 each on average. These counts move charge from anions to cations, so they compare only between sites with like neighbours, and to about 0.03 electron. In our tests an imbalance of under 0.2 electron followed the gradient poorly.", "Where the asymmetry is near 1, Vzz's sign and axis say little.", "The remaining notes are on the crystal's structure and ground state.", "The crystal's relaxation began in space group C2/m with 14 atoms in the primitive cell, and didn't keep that symmetry.", "The magnetic order is undecided, since the lowest states are too close to rank with confidence.", "The gap depends on the order: in r²SCAN and on the same k-points, another state, with opposed spins and no net moment, has a gap that is 0.09 eV wider.", "Without a U, the gap in r²SCAN of a compound with moments on an open d shell can be several times too narrow.", "The ground state leaves out spin–orbit coupling, which is strong on Ru, and can change or remove the moments, and with them the order and any gap."]}, "run_times": {"this_property": ["r²SCAN single point with electric field gradients (28 atoms, 80 k-points, spin-polarised): 86 s on 16 vCPUs (Intel Xeon).", "r²SCAN single point (28 atoms, 80 k-points, spin-polarised): 2.4 min on 16 vCPUs (Intel Xeon).", "Together these used 61 vCPU-minutes."]}}